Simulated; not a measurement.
{"step": "Ir(hfac)(CO)2* → Ir(CO)2* + hfac*", "covered_by": "O*, 8 in the cell, or 5.0 a nm²", "abbreviations": {"hfac": "hexafluoroacetylacetonate, C5HO2F6"}, "face": "Ir(111)", "about": "Part of a network of reactions for the thermal atomic layer deposition of Ir on itself. The slab was cut from the crystal at rev-vdW-DF2's lattice (a = 3.859 Å), and is 11.1 Å thick, with its lowest 67% of atoms held. In rev-vdW-DF2's tests of this slab with Cl, CO and an adatom, a finer k-mesh than the energies' moved an energy of adsorption by up to 0.02 eV (1.0%), a wider cell (where the site was the same) by 0.05 eV (2.3%), and more held layers by 0.06 eV (2.9%), where the percentages are of those energies' mean size.", "method": "Plane-wave PAW DFT in our DFT code. rev-vdW-DF2 made the structures and vibrations, from starts that learned potentials proposed, and r²SCAN+rVV10, optB88-vdW and RPBE are single points on those structures. optB88-vdW is close kin to rev-vdW-DF2, so their agreement shows little. RPBE has no dispersion, so it binds large fragments too weakly, to the slab and to each other. A star marks what is adsorbed. Energies are electronic, with no zero-point energy unless they say so. PET-MAD ran with D3 dispersion. The slab is Ir150, with its lowest 100 atoms held, in a cell of 1.61 nm² by 30 Å, with a dipole correction. Its k-mesh is 2×2 shifted for structures and 3×3 shifted for energies, which are extrapolated from a Gaussian smearing of 0.2 eV. Each energy had a search for lower electronic states. rev-vdW-DF2's also tested for a magnet, and the other methods have spin only where it found one. In a bond or a structure the slab's atoms are marked (s) and the layer's (l), and z is from the slab's highest atom under the layer alone. Atoms count as bonded within 1.22 times the sum of their covalent radii plus 0.1 Å, and hollows of different stacking aren't told apart. Wavenumbers are with the slab held still, so by the reduced mass the stretch of a bond to one of its atoms is too low, by up to about half where that atom is much the lighter. The layer is held still too, so the stretch of a heavy atom's bond to one of its light atoms can be several times too low. The layer's copies are spectators, and whatever the equation names is added to them. Every structure has that same count, which stay whole on the slab but are arranged anew, and its energy is taken against the layer alone, as its own search arranged it, which needn't be the lowest way. What is added can squeeze the spectators into the rest of a small cell, which can cost more than on a wide face at this coverage. Only a metal atom that is added, bare or in a complex, may bond to spectators, and not if one of its ligands is their like. Any other bond to one counts as another species, and so as another step. Whether such a layer would form, or last at a process's temperature, isn't tested here. Each reactant and product is at its lowest found, in a cell of its own with the whole layer. But Ir(hfac)(CO)2* was sought by landing the free molecule, so a lower form may lie behind a barrier. A path may pass through such a form, and the values still count from the given one.", "the_layer_alone_in_rev-vdW-DF2": {"copies_by_their_bonds": {"O to 3 Ir": 8}}, "search": "The learned potential PET-MAD began 32 scans, tried tops in 128 further arrangements of the spectators, and refined the lowest. Another search began from a low pose of Ir(hfac)(CO)2* that DFT had relaxed. DFT tried only the lowest few paths, and a lower one may exist. Moves between sites, of the spectators too, are taken to be faster than the step.", "known_errors": ["Against 15 barriers of small molecules on Ru, Rh, Ir and NiAl, derived from measurements (three are those of functionals that match molecular beams, one of them RPBE), the mean absolute error was 0.41 eV (46% of the mean size) in rev-vdW-DF2, 0.50 (55%) in r²SCAN+rVV10, 0.35 (39%) in optB88-vdW and 0.16 (18%) in RPBE. On average rev-vdW-DF2 put the 7 from the gas 0.56 eV (77%) too low, the 5 splittings on the surface 0.29 eV (31%) too low and the 3 recombinations 0.28 eV (22%) too high. In rev-vdW-DF2, 29 differences between them of over 0.2 eV (0.87 on average) were 58% off, and 86% had the right sign. So rev-vdW-DF2 missed our pass mark (0.2 eV and 25%, with differences under 50% off and 85% right in sign). RPBE met it. Trends between faces are barely tested. No measured case had a halogen, a precursor or a large ligand, or was on Mo or a silicide.", "In all 26 whole reactions that were checked against tabulated enthalpies (of metal halides, carbonyls and RuO₄), all four methods put the way from the gaseous precursor to the film too far uphill, by a mean 1.6 to 1.9 eV a molecule (47% to 57% of the mean size). Their spread doesn't show this error, and how it's shared among the steps is unknown.", "That check is of clean faces. Among spectators only two values were checked, water's binding among O on Ru and CO's barrier to burning among O on Rh (with 0.44 of a layer, against the measured 0.5), and the mean absolute error was 0.18 eV (20% of the mean size) in rev-vdW-DF2, 0.33 (37%) in r²SCAN+rVV10, 0.18 (21%) in optB88-vdW and 0.27 (30%) in RPBE. These are too few for a pass.", "A lower arrangement may exist. A fragment that is no step's reactant has seldom had such a start.", "Of 161 random states and tops on covered faces, a search twice as long from another seed found one lower by over 0.1 eV for 29 (18%), by 1.12 eV at most, and only a higher one for 25. It found one for 1 of the 2 that had none.", "In 14 random cases with no spin in the narrower cells, VASP's r²SCAN+rVV10 gave the saddles' heights over their two ends within 0.008 eV of this program's on average (1.0% of their mean size), and 0.04 eV at worst."], "outcome": "The top is a saddle that was converged on DFT's forces, with a negative curvature along its mode. DFT relaxations from its two sides gave the structures before and after it. Those could stop at 0.05 eV/Å, so either may be a shelf and no true minimum. It's the highest point of a path of several stages, not all of which DFT followed.", "top_above_the_reactants_eV": {"covered": {"rev-vdW-DF2": 1.43, "r²SCAN+rVV10": 1.19, "optB88-vdW": 1.51, "RPBE": 2.2, "range": "1.01 eV, 64% of their mean size (0.32 eV without RPBE)"}, "clean": {"rev-vdW-DF2": 0.85, "r²SCAN+rVV10": 0.81, "optB88-vdW": 0.87, "RPBE": 0.88}}, "top_above_the_free_molecule_eV": {"covered": {"rev-vdW-DF2": -0.96, "r²SCAN+rVV10": -1.88, "optB88-vdW": -0.98, "RPBE": 2.02, "range": "3.90 eV, 267% of their mean size (0.92 eV without RPBE)", "signs": "differ, but only by RPBE's"}, "clean": {"rev-vdW-DF2": -2.0, "r²SCAN+rVV10": -2.8, "optB88-vdW": -1.97, "RPBE": 0.81}}, "rise_of_the_top_from_the_clean_face_eV": {"rev-vdW-DF2": 1.04, "r²SCAN+rVV10": 0.92, "optB88-vdW": 0.99, "RPBE": 1.21, "range": "0.29 eV, 28% of their mean size (0.12 eV without RPBE)", "signs": "agree"}, "entrance": "PET-MAD pressed the molecule through the layer onto the slab and lifted it off in several ways, and DFT relaxed only the highest point of the lowest one or two, with the height of its centre held and springs that keep its bonds from stretching far, which can raise it. A point whose layer then moved by over 0.8 Å is passed over, so the easiest way in may be lower. It lay 3.4 Å from the slab, and at -0.57 eV against the free molecule in rev-vdW-DF2. So no clear barrier over the gas was seen, but the potential may hide one further in.", "rates": {"about": "By transition-state theory, at kT/h over the highest in free energy of the top and the two sides, with no tunnelling, diffusion or count of equivalent paths. Where two fragments meet, a constant is per site, and is to be multiplied by both coverages. The adsorbate's atoms vibrate harmonically on a rigid slab, with imaginary modes and those under 50 cm⁻¹ raised to that, which understates the entropy of what is loosely bound. They leave out the layer's own vibrations and the entropy of its arrangements. The products apart have no energy here, so no rise to them is counted.", "°C": [200, 300, 400], "forward": {"rev-vdW-DF2_zero_point_change_to_the_top_eV": -0.06, "rev-vdW-DF2_prefactor_over_the_top_at_300_°C_per_s": "1.9e+12", "log10_rate_constant_per_s": {"rev-vdW-DF2": [-2.3, 0.2, 2.0], "r²SCAN+rVV10": [0.3, 2.4, 3.9], "optB88-vdW": [-3.2, -0.5, 1.5], "RPBE": [-10.5, -6.5, -3.7], "range": [10.8, 8.9, 7.6], "range_without_RPBE": [3.5, 2.9, 2.4]}}, "from_the_gas": {"about": "Of an ideal gas that is trapped at every collision, and then either leaves or takes this step, on 15 sites a nm². It assumes a free way to where the path begins, which may be a ready hole in the layer, so the real chance may be orders of magnitude lower.", "collisions_per_site_and_s_at_10_Pa": [3800.0, 3400.0, 3200.0], "log10_chance_per_collision_if_the_way_in_is_free": {"rev-vdW-DF2": [0.0, 0.0, -0.1], "r²SCAN+rVV10": [0.0, 0.0, 0.0], "optB88-vdW": [0.0, 0.0, -0.1], "RPBE": [-28.2, -24.4, -21.7], "range": [28.2, 24.4, 21.7], "range_without_RPBE": [0.0, 0.0, 0.1]}}}, "in_rev-vdW-DF2": {"apart": {"Ir(hfac)(CO)2*": "Ir to 3 Ir; C to 1 Ir (×2)"}, "along_the_path": {"before": {"eV_against_the_top_on_the_structures_mesh": -0.37, "parting_Ir1–O6_Å": 2.12, "bonded": "Ir to 2 Ir; O to 1 Ir (×2); C to 1 Ir (×3)"}, "top": {"eV_against_the_top_on_the_structures_mesh": 0.0, "parting_Ir1–O6_Å": 2.71, "bonded": "Ir to 2 Ir; O to 1 Ir (×2); C to 1 Ir (×3)"}, "after": {"eV_against_the_top_on_the_structures_mesh": -0.54, "parting_Ir1–O6_Å": 3.52, "bonded": "Ir to 3 Ir; O to 1 Ir (×2); C to 1 Ir (×3)"}}, "at_the_top": {"bonds_to_the_slab_Å": {"Ir1–Ir(s)": [2.65, 2.65], "O6–Ir(s)": [2.03], "C7–Ir(s)": [2.21], "C8–Ir(s)": [2.15], "C10–Ir(s)": [2.23], "O11–Ir(s)": [2.08]}, "own_bonds_Å": {"Ir1–C2": 1.87, "C2–O3": 1.15, "Ir1–C4": 1.81, "C4–O5": 1.15, "O6–C7": 1.38, "C7–C8": 1.49, "C8–C10": 1.46, "C10–O11": 1.34, "C10–C12": 1.54, "C12–F13": 1.35, "C12–F14": 1.35, "C12–F15": 1.35, "C7–C16": 1.54, "C16–F17": 1.36, "C16–F18": 1.35, "C16–F19": 1.35}, "bader_charge_e": -0.6, "bader_charges_e": {"Ir1": 0.53, "C2": 1.03, "O3": -1.05, "C4": 1.01, "O5": -1.05, "O6": -0.97, "C7": 0.5, "C8": -0.08, "C10": 0.6, "O11": -0.97, "C12": 1.75, "F13": -0.64, "F14": -0.61, "F15": -0.63, "C16": 1.76, "F17": -0.61, "F18": -0.63, "F19": -0.63}, "work_function_eV": {"the_layer_alone": 6.11, "with_it": 5.98}, "wavenumbers_cm-1": "68i 36 49 57 61 63 66 70 79 84 88 108 121 130 172 186 203 231 253 301 309 376 385 396 405 446 451 466 478 483 501 514 541 547 568 573 605 648 689 724 779 805 928 971 990 1061 1082 1090 1111 1145 1176 1201 1244 1362 2006 2059 3055", "to_the_nearest_spectators_Å": ["F19–O(l) 3.04", "C4–O(l) 3.05", "Ir1–O(l) 3.13"], "structure_Å": "Ir1 0.00 0.00 2.20; C2 -0.81 -0.94 3.61; O3 -1.27 -1.51 4.49; C4 -0.49 1.55 3.02; O5 -0.84 2.51 3.54; O6 0.59 -2.61 1.82; C7 0.79 -3.97 1.95; C8 -0.49 -4.72 2.04; H9 -0.41 -5.71 2.51; C10 -1.83 -4.15 2.07; O11 -2.20 -2.87 1.94; C12 -2.82 -4.92 2.98; F13 -2.63 -6.26 2.96; F14 -2.63 -4.50 4.25; F15 -4.11 -4.67 2.66; C16 1.75 -4.26 3.12; F17 1.18 -3.84 4.28; F18 2.93 -3.62 2.99; F19 1.99 -5.59 3.25; Ir(s) -1.26 -0.01 -0.13; Ir(s) 1.45 0.00 -0.02; Ir(s) 0.17 -2.38 -0.15; Ir(s) 1.49 -4.68 -0.03; Ir(s) -1.26 -4.84 0.03; Ir(s) -2.55 -2.45 -0.07; O(l) 1.49 -7.82 1.25; O(l) 0.20 3.89 1.20; O(l) 2.83 -0.91 1.21"}}, "notes": ["On the clean face, the reactants are still whole on both sides of the saddle, so it only changes how they're bound."], "run_times": ["a search for a fragment's layers with the learned potential PET-MAD (179 atoms): 2,130 s on 16 vCPUs (AMD EPYC).", "anneals by molecular dynamics, and relaxations with a learned potential, and not DFT (158 atoms): 141 s on one shared H100.", "relaxations with a learned potential, and not DFT (158 atoms): 1 s on one shared H100.", "rev-vdW-DF2 relaxation of a slab in our DFT code, 4 runs (158 atoms): 162 to 243 s each on 16 vCPUs (AMD EPYC).", "a run of our DFT code that needed more memory, 3 runs (158 to 177 atoms): 214 to 442 s each on 16 vCPUs (AMD EPYC, Intel Xeon).", "rev-vdW-DF2 single point on a slab in our DFT code, with a search for lower electronic states, 3 runs (158 to 177 atoms): 683 to 1,014 s each on 32 vCPUs (AMD EPYC).", "a search for a fragment's poses with the learned potential PET-MAD (169 atoms): 2,943 s on 16 vCPUs (AMD EPYC).", "a search for a step's saddles with the learned potential PET-MAD, 3 runs (169 to 177 atoms): 3,411 to 6,382 s each on 16 vCPUs (AMD EPYC, Intel Xeon).", "a search for a fragment's poses among spectators with the learned potential PET-MAD (177 atoms): 2,332 s on 16 vCPUs (Intel Xeon).", "rev-vdW-DF2 search for a saddle and its ends in our DFT code, with the learned potential PET-MAD choosing the steps, 2 runs (177 atoms): 4,108 to 14,150 s each on 16 vCPUs (AMD EPYC, Intel Xeon).", "r²SCAN+rVV10 single point on a slab in our DFT code, with a search for lower electronic states, 2 runs (158 to 177 atoms): 910 to 1,194 s each on 16 vCPUs (AMD EPYC, Intel Xeon).", "optB88-vdW single point on a slab in our DFT code, with a search for lower electronic states, 2 runs (158 to 177 atoms): 320 to 325 s each on 16 vCPUs (AMD EPYC).", "RPBE single point on a slab in our DFT code, with a search for lower electronic states, 2 runs (158 to 177 atoms): 229 to 273 s each on 16 vCPUs (AMD EPYC).", "rev-vdW-DF2 single point on a slab in our DFT code, with a search for lower electronic states (158 atoms): 134 s on 16 vCPUs (AMD EPYC).", "rev-vdW-DF2 force constants of an adsorbate by finite differences in our DFT code, 4 runs (177 atoms): 2,095 to 4,612 s each on 16 vCPUs (Intel Xeon)."]}